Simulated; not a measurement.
{"formula": "RbSrCoH6", "space_group": "F-43m", "property": "relaxed structure and formation energy", "method": {"name": "r²SCAN", "program": "dft", "known_error": "On compounds other than oxides and halides in our tests, it missed measured formation enthalpies by 0.06 eV per atom and volumes by 1.6% on average. Its competing phases and elements may have used any of our builds. Put on one zero, their energies agreed within 0.13 meV per atom in nine of ten, but about one magnetic run in fifty ended in another state."}, "notes": ["A learned potential took the relaxation's first steps, and DFT finished it. No distortion of lower symmetry was looked for, except any that an order of spins or orbitals brings, so the crystal may be unstable against one.", "The hull is built from a list of measured and predicted phases of these elements, in the same method. Most of those were relaxed by a learned potential and then loosely by DFT, which in a few left the potential's cell as it was.", "In our tests the cohesive energies of 22 transition metals missed by 0.4 eV per atom on average, and a compound carries its elements' errors in proportion.", "The formation energy leaves out zero-point energy, which matters with so much hydrogen.", "The gap in r²SCAN is typically 20 to 30% too narrow, by our tests."], "structure": {"cell": {"a": 7.719}, "sites": [["Rb", "4a", 0, 0, 0], ["Sr", "4b", 0.5, 0.5, 0.5], ["Co", "4c", 0.25, 0.25, 0.25], ["H", "24g", 0.0492, 0.25, 0.25]], "relaxed_in": "r²SCAN", "before_relaxation": {"source": "a guess, made by putting other elements into a structure that a learned potential had relaxed, and scaling its cell", "space_group": "F-43m", "cell": {"a": 7.759}, "sites": [["Rb", "4a", 0, 0, 0], ["Sr", "4b", 0.5, 0.5, 0.5], ["Co", "4c", 0.25, 0.25, 0.25], ["H", "24g", 0.0453, 0.25, 0.25]]}}, "values": {"formation_energy_eV_per_atom": -0.42, "energy_above_hull_meV_per_atom": 1, "cohesive_energy_eV_per_atom": 2.78, "band_gap_eV": 2.35, "gap_is_direct": false, "least_direct_gap_eV": 2.39, "density_g_per_cm3": 3.44, "volume_Å3_per_atom": 12.78, "magnetic_order": "none", "dimensions_of_bonding": 3, "is_polar": false, "nearest_neighbours_Å": {"Co–H": 1.55, "Rb–H": 2.76, "Sr–H": 2.76}, "neighbours": {"Rb": "12 H at 2.76 Å [distorted RbH₁₂ cuboctahedron]", "Sr": "12 H at 2.76 Å [distorted SrH₁₂ cuboctahedron]", "Co": "6 H at 1.55 Å [CoH₆ octahedron]", "H": "1 Co at 1.55 Å, 2 Rb at 2.76 Å and 2 Sr at 2.76 Å"}, "shortest_distances_of_other_pairs_Å": {"Rb–Co": 3.34, "Sr–Co": 3.34, "Rb–Sr": 3.86}, "lowest_mixture_of_other_formulas": [{"formula": "Sr3Co2H12", "space_group": "P-3m1", "share_of_atoms": 0.63, "formation_energy_eV_per_atom": -0.509, "structure_is_from": "our own calculations"}, {"formula": "Rb3CoH6", "space_group": "Fm-3m", "share_of_atoms": 0.37, "formation_energy_eV_per_atom": -0.272, "structure_is_from": "Alexandria"}], "energy_above_that_mixture_meV_per_atom": 1}, "notes_on_the_results": {"notes": ["Through its 12 H, Sr shares faces with 4 Co, and corners with 12 Sr. Through its 6 H, Co shares faces with 4 Sr. That count leaves out Rb.", "The formation energy is relative to bcc Rb, fcc Sr (ferromagnetic in r²SCAN, unlike the real metal; the moments lower that metal by about 8 meV per Sr atom), ferromagnetic fcc Co (lower in r²SCAN than its usual form) and H₂ molecules.", "Another structure of this formula, one from our own calculations in space group P6_3mc, lies 2 meV per atom below the crystal, which counts as a tie, and its volume is about 5% smaller.", "The relaxed crystal is itself among the listed phases, one from our own calculations.", "No moments survive from a start with parallel spins.", "The band gap is indirect, from Γ to X. The least direct gap lies at X."]}, "run_times": {"relaxation_and_ground_state": ["The learned potential PET-OMat, first guess at the structure, which DFT may not use (9 atoms): 5 s on 4 vCPUs (AMD EPYC).", "r²SCAN single point, 2 runs (9 atoms): 6 s (7×7×7 k-mesh) and 15 s (5×5×5 k-mesh, spin-polarised) on 4 vCPUs (Intel Xeon).", "r²SCAN relaxation (9 atoms, 5×5×5 k-mesh, 5 steps): 16 s on 4 vCPUs (Intel Xeon).", "r²SCAN single point with band energies, 2 runs (9 atoms, 5×5×5 k-mesh): 6 s (bands at 33 k-points) and 9 s (bands at 6 k-points) on 4 vCPUs (Intel Xeon).", "Together these used 3.8 vCPU-minutes."]}}